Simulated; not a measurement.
{"formula": "Sn4Sb2AsSe", "space_group": "Fmm2", "property": "relaxed structure and formation energy", "method": {"name": "r²SCAN+rVV10", "program": "dft"}, "notes": ["A learned potential took the relaxation's first steps, and DFT finished it. No distortion of lower symmetry was looked for, except any that an order of spins or orbitals brings, so the crystal may be unstable against one.", "The values with spin–orbit coupling rest on a further run, with no atom moved. All the others leave it out.", "The hull is built from a list of measured and predicted phases of these elements, in the same method. Most of those were relaxed by a learned potential and then loosely by DFT, which in a few left the potential's cell as it was.", "The states at the Fermi level are averaged over about 0.1 eV.", "A label such as Sn1 counts that element's sites, in the structure's order.", "Our list of phases has no other structure of this formula, so none was compared."], "structure": {"cell": {"a": 8.398, "b": 11.981, "c": 8.64}, "sites": [["Sn", "8c", 0, 0.236, 0], ["Sn", "8d", 0.25, 0, 0.2136], ["Sb", "8b", 0.25, 0.25, 0.2571], ["As", "4a", 0, 0, 0.9993], ["Se", "4a", 0, 0, 0.5049]], "relaxed_in": "r²SCAN+rVV10", "before_relaxation": {"source": "a calculated one from the Alexandria database", "space_group": "Fmm2", "cell": {"a": 8.566, "b": 12.055, "c": 8.758}, "sites": [["Sn", "8c", 0, 0.2385, 0], ["Sn", "8d", 0.2475, 0, 0.2028], ["Sb", "8b", 0.25, 0.25, 0.2571], ["As", "4a", 0, 0, 0.991], ["Se", "4a", 0, 0, 0.4973]]}}, "values": {"formation_energy_eV_per_atom": -0.115, "energy_above_hull_meV_per_atom": 36, "cohesive_energy_eV_per_atom": 3.27, "band_gap_eV": 0.0, "states_at_fermi_level_per_eV_per_atom": 0.31, "unenhanced_sommerfeld_coefficient_mJ_per_K2_per_mol_of_atoms": 0.73, "density_g_per_cm3": 6.66, "volume_Å3_per_atom": 27.16, "magnetic_order": "none", "formation_energy_with_spin_orbit_eV_per_atom": -0.111, "band_gap_with_spin_orbit_eV": 0.0, "states_at_fermi_level_with_spin_orbit_per_eV_per_atom": 0.3, "dimensions_of_bonding": 3, "is_polar": true, "nearest_neighbours_Å": {"Sn–Se": 2.77, "Sn–As": 2.8, "Sn–Sb": 2.97}, "neighbours": {"Sn1": "1 As at 2.83 Å, 4 Sb (2 at 2.97 and 2 at 3.06 Å) and 1 Se at 3.16 Å", "Sn2": "2 Se at 2.77 and 3.28 Å, 2 As at 2.80 and 3.24 Å and 2 Sb at 3.02 Å", "Sb": "6 Sn (2 at 2.97, 2 at 3.02 and 2 at 3.06 Å) [octahedron, angles 82 to 98°]", "As": "6 Sn (2 at 2.80, 2 at 2.83 and 2 at 3.24 Å)", "Se": "6 Sn (2 at 2.77, 2 at 3.16 and 2 at 3.28 Å, the nearest two 99° apart)"}, "shortest_distances_of_other_pairs_Å": {"Sn–Sn": 3.98}, "lowest_mixture_of_other_formulas": [{"formula": "SnSb", "space_group": "C2/m", "share_of_atoms": 0.417, "formation_energy_eV_per_atom": -0.014, "structure_is_by_analogy": true}, {"formula": "Sn4As3", "space_group": "R-3m", "share_of_atoms": 0.292, "formation_energy_eV_per_atom": -0.087, "structure_is_from": "the Materials Project"}, {"formula": "SnSe", "space_group": "Pnma", "share_of_atoms": 0.25, "formation_energy_eV_per_atom": -0.478, "structure_is_from": "the Materials Project"}, {"formula": "Sb", "share_of_atoms": 0.042}], "energy_above_that_mixture_meV_per_atom": 36}, "notes_on_the_results": {"notes": ["Through its 1 As and 1 Se, Sn1 shares corners with 10 Sn (Sn–As/Se–Sn 89 to 180°). Through its 2 As and 2 Se, Sn2 shares edges with 4 Sn, and corners with 12 Sn (Sn–As/Se–Sn 89 to 172°). That count leaves out Sb.", "The formation energy is relative to grey Sn, rhombohedral Sb, grey As and trigonal Se.", "No lower state came from starting with parallel or opposed spins."], "on_the_method": {"known_error": "On compounds with a large volume per atom in our tests, it missed measured formation enthalpies by 0.06 eV per atom and volumes by 1.7% on average. Its competing phases and elements may have used any of our builds. Put on one zero, their energies agreed within 0.13 meV per atom in nine of ten, but about one magnetic run in fifty ended in another state."}}, "run_times": {"relaxation_and_ground_state": ["The learned potential PET-MAD, first guess at the structure, which DFT may not use (8 atoms): 12 s on 4 vCPUs (AMD EPYC).", "r²SCAN+rVV10 single point, 4 runs (8 atoms): from 8 s (144 k-points, light settings) to 22 s (144 k-points, spin-polarised, light settings) on 4 vCPUs (AMD EPYC), summing to 66 s.", "r²SCAN+rVV10 single point, 6 runs: from 9 s to 12 s (both of those: 16 atoms, 72 k-points, spin-polarised, light settings) on 16 vCPUs (AMD EPYC), summing to 64 s.", "r²SCAN+rVV10 relaxation, 2 runs (8 atoms): 14 s (6×6×6 k-mesh, 7 steps) and 19 s (432 k-points, 6 steps) on 16 vCPUs.", "r²SCAN+rVV10 single point with band energies (8 atoms, 200 k-points, bands at 193 k-points): 14 s on 16 vCPUs (AMD EPYC).", "r²SCAN+rVV10 single point with density of states (8 atoms, 5×5×5 k-mesh, 10×10×10 k-mesh for the density of states): 15 s on 16 vCPUs (Intel Xeon).", "r²SCAN+rVV10+SOC single point with density of states (8 atoms, 5×5×5 k-mesh, 10×10×10 k-mesh for the density of states): 34 s on 16 vCPUs (AMD EPYC).", "Together these used 48 vCPU-minutes."]}}